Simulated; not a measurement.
{"step": "Ni(dmap)* + O* → Ni(CH3N(CH3)CH2C(CH3)O)* + OH*", "abbreviations": {"dmap": "1-dimethylamino-2-propoxide, C5H12NO"}, "face": "Ni(111)", "about": "Part of a network of reactions for the thermal atomic layer deposition of Ni on itself. The slab was cut from the crystal at rev-vdW-DF2's lattice (a = 3.497 Å), and is 6.1 Å thick, with its lowest 50% of atoms held. It's a magnet in rev-vdW-DF2, with up to 0.7 μB on an atom, and the learned potentials that proposed its structures take no spin. In rev-vdW-DF2's tests of this slab with Cl, CO and an adatom, a finer k-mesh than the energies' moved an energy of adsorption by up to 0.01 eV (0.8%), a wider cell (where the site was the same) by 0.007 eV (0.4%), and more held layers by 0.01 eV (0.6%), where the percentages are of those energies' mean size. r²SCAN+rVV10 makes the clean slab a stronger magnet than rev-vdW-DF2 does (0.81 μB an atom against 0.65), and can stand apart on it: counted from CH₄ and H₂, it puts a C atom 0.48 eV higher, against at most 0.13 on the pure metals without spin.", "method": "Plane-wave PAW DFT in our DFT code. rev-vdW-DF2 made the structures and vibrations, from starts that learned potentials proposed, and r²SCAN+rVV10, optB88-vdW and RPBE are single points on those structures. optB88-vdW is close kin to rev-vdW-DF2, so their agreement shows little, and RPBE has no dispersion, so it binds large fragments too weakly. A star marks what is adsorbed. Each fragment is alone in its cell on a clean face, where a film that grows is crowded and rough. Energies are electronic, with no zero-point energy unless they say so. The slab is Ni64, with its lowest 32 atoms held, in a cell of 0.85 nm² by 25 Å, with a dipole correction. Its k-mesh is 2×2 shifted for structures and 3×3 shifted for energies, which are extrapolated from a Gaussian smearing of 0.2 eV. Each energy had a search for lower electronic states. rev-vdW-DF2's also tested for a magnet, and the other methods have spin only where it found one. Wavenumbers are with the slab held still, so by the reduced mass the stretch of a bond to one of its atoms is too low, by up to about half where that atom is much the lighter. Reactants and products are each at their lowest found, and apart, from runs that aren't among those timed here. Atoms count as bonded within 1.22 times the sum of their covalent radii plus 0.1 Å, and hollows of different stacking aren't told apart.", "search": "The learned potential PET-MAD began 18 scans and 40 guesses with the bonds half made, and refined the lowest, which it also tried at 24 other places. Another learned potential climbed from 32 copies of the lowest tops. DFT tried 4 of the lowest paths, and a lower one may exist. Moves between sites and conformers are taken to be faster than the step. One calculator jumped between all these structures, which is the likely cause of any warning on its trajectory's energy.", "known_errors": ["Against 15 barriers of small molecules on Ru, Rh, Ir and NiAl, derived from measurements (three are those of functionals that match molecular beams, one of them RPBE), the mean absolute error was 0.41 eV (46% of the mean size) in rev-vdW-DF2, 0.50 (55%) in r²SCAN+rVV10, 0.35 (39%) in optB88-vdW and 0.16 (18%) in RPBE. On average rev-vdW-DF2 put the 7 from the gas 0.56 eV (77%) too low, the 5 splittings on the surface 0.29 eV (31%) too low and the 3 recombinations 0.28 eV (22%) too high. In rev-vdW-DF2, 29 differences between them of over 0.2 eV (0.87 on average) were 58% off, and 86% had the right sign. So rev-vdW-DF2 missed our pass mark (0.2 eV and 25%, with differences under 50% off and 85% right in sign). RPBE met it. Trends between faces are barely tested. No measured case had a halogen, a precursor or a large ligand, or was on Mo or a silicide.", "In all 26 whole reactions that were checked against tabulated enthalpies (of metal halides, carbonyls and RuO₄), all four methods put the way from the gaseous precursor to the film too far uphill, by a mean 1.6 to 1.9 eV a molecule (47% to 57% of the mean size). Their spread doesn't show this error, and how it's shared among the steps is unknown.", "A random 162 steps were searched again on PET-MAD alone, about three times as hard and from another seed. In rev-vdW-DF2 its top was over 0.1 eV lower (about 14% of a typical barrier) in 24, and that much higher in 11. Only 10 of the lower ones were converged saddles that lead to the products, and those were at most 0.5 eV lower.", "As a test of the program alone, VASP made r²SCAN+rVV10 single points on the same structures for 1099 steps of smaller fragments without spin. Its barriers differed from our DFT code's by a mean 0.004 eV (0.6% of their mean size), and by at most 0.03."], "outcome": "The top is a saddle that was converged on DFT's forces, with a negative curvature along its mode. DFT relaxations from its two sides gave the structures before and after it. Those could stop at 0.05 eV/Å, so either may be a shelf and no true minimum.", "top_above_the_reactants_eV": {"rev-vdW-DF2": 1.16, "r²SCAN+rVV10": 1.11, "optB88-vdW": 1.2, "RPBE": 1.27, "range": "0.16 eV, 14% of their mean size (0.09 eV without RPBE)"}, "reaction_energy_eV": {"rev-vdW-DF2": 0.33, "r²SCAN+rVV10": 0.37, "optB88-vdW": 0.35, "RPBE": 0.23, "range": "0.14 eV, 44% of their mean size (0.04 eV without RPBE)", "signs": "agree"}, "rates": {"about": "By transition-state theory, at kT/h over the highest in free energy of the top and the two sides, with no tunnelling, diffusion or count of equivalent paths. Where two fragments meet, a constant is per site, and is to be multiplied by both coverages. The adsorbate's atoms vibrate harmonically on a rigid slab, with imaginary modes and those under 50 cm⁻¹ raised to that, which understates the entropy of what is loosely bound.", "°C": [200, 300, 400], "forward": {"rev-vdW-DF2_zero_point_change_to_the_top_eV": -0.18, "rev-vdW-DF2_prefactor_over_the_top_at_300_°C_per_s": "9.8e+12", "log10_rate_constant_per_s": {"rev-vdW-DF2": [2.5, 4.4, 5.8], "r²SCAN+rVV10": [3.0, 4.8, 6.1], "optB88-vdW": [2.1, 4.1, 5.5], "RPBE": [1.4, 3.5, 4.9], "range": [1.6, 1.3, 1.2], "range_without_RPBE": [0.9, 0.7, 0.6]}}, "backward": {"rev-vdW-DF2_zero_point_change_to_the_top_eV": -0.1, "rev-vdW-DF2_prefactor_over_the_top_at_300_°C_per_s": "6.2e+11", "log10_rate_constant_per_s": {"rev-vdW-DF2": [4.1, 5.4, 6.3], "r²SCAN+rVV10": [5.0, 6.2, 7.0], "optB88-vdW": [3.9, 5.3, 6.2], "RPBE": [1.8, 3.5, 4.8], "range": [3.2, 2.7, 2.2], "range_without_RPBE": [1.1, 0.9, 0.8]}}}, "in_rev-vdW-DF2": {"apart": {"Ni(dmap)*": "Ni to 3 Ni; O to 1 Ni", "O*": "O to 3 Ni", "Ni(CH3N(CH3)CH2C(CH3)O)*": "Ni to 3 Ni", "OH*": "O to 3 Ni"}, "along_the_path": {"before": {"eV_against_the_top_on_the_structures_mesh": -1.07, "parting_C6–H7_Å": 1.1, "forming_H7–O21_Å": 2.19, "bonded": "Ni to 3 Ni; O to 1 Ni; O to 3 Ni"}, "top": {"eV_against_the_top_on_the_structures_mesh": 0.0, "parting_C6–H7_Å": 1.53, "forming_H7–O21_Å": 1.1, "bonded": "Ni to 4 Ni; O to 1 Ni; O to 3 Ni"}, "after": {"eV_against_the_top_on_the_structures_mesh": -0.58, "parting_C6–H7_Å": 3.84, "forming_H7–O21_Å": 0.97, "bonded": "Ni to 3 Ni; O to 3 Ni"}}, "at_the_top": {"bonds_to_the_slab_Å": {"Ni1–Ni(s)": [2.26, 2.3, 2.58, 2.77], "O8–Ni(s)": [2.03], "O21–Ni(s)": [1.91, 1.92, 2.02]}, "own_bonds_Å": {"C2–C6": 1.51, "Ni1–O8": 1.98, "C6–O8": 1.34, "C6–C9": 1.52, "Ni1–N12": 2.03, "C9–N12": 1.5, "N12–C13": 1.48, "N12–C17": 1.48}, "bader_charge_e": -0.58, "bader_charges_e": {"Ni1": 0.41, "C2": 0.03, "C6": 0.49, "O8": -1.05, "C9": 0.27, "N12": -0.93, "C13": 0.3, "C17": 0.3, "O21": -1.01}, "work_function_eV": {"clean": 5.33, "with_it": 3.45}, "d_band_centre_of_the_bonded_atoms_when_clean_eV": -1.46, "moment_of_the_cell_μB": {"clean": 41.45, "with_it": 41.81}, "largest_move_of_a_slab_atom_Å": 0.19, "wavenumbers_cm-1": "768i 52 64 78 101 123 139 153 166 194 205 227 259 265 280 295 320 346 366 400 438 458 467 523 732 804 861 906 946 975 1008 1028 1039 1080 1113 1149 1178 1196 1220 1280 1322 1344 1387 1395 1414 1417 1421 1427 1433 1446 1448 1452 2863 2880 2882 2888 2910 2968 2981 3001 3013 3027 3043", "structure_Å": "Ni1 0.00 0.00 1.80; C2 -2.76 -2.08 4.02; H3 -2.81 -1.24 4.74; H4 -2.67 -3.01 4.60; H5 -3.70 -2.10 3.46; C6 -1.60 -1.92 3.06; H7 -1.85 -3.16 2.20; O8 -1.72 -0.91 2.19; C9 -0.17 -2.17 3.48; H10 -0.11 -2.69 4.45; H11 0.34 -2.80 2.72; N12 0.62 -0.89 3.51; C13 2.06 -1.18 3.62; H14 2.29 -1.71 4.56; H15 2.37 -1.80 2.76; H16 2.62 -0.24 3.58; C17 0.18 -0.04 4.64; H18 0.35 -0.56 5.61; H19 -0.88 0.20 4.54; H20 0.76 0.89 4.63; O21 -1.98 -3.81 1.32; Ni(s) -2.00 -1.03 0.18; Ni(s) 0.52 -1.14 -0.08; Ni(s) -0.79 1.12 -0.05; Ni(s) 1.65 1.02 0.10; Ni(s) -3.29 -3.20 0.05; Ni(s) -2.02 -5.42 0.11; Ni(s) -0.72 -3.24 0.00"}}, "run_times": ["a search for a fragment's poses with the learned potential PET-MAD (84 atoms): 771 s on 16 vCPUs (Intel Xeon).", "a search for a step's saddles with the learned potential PET-MAD (85 atoms): 2,198 s on 16 vCPUs (AMD EPYC).", "rev-vdW-DF2 search for a saddle and its ends in our DFT code, with the learned potential PET-MAD choosing the steps, 2 runs (85 atoms): 941 to 2,124 s each on 16 vCPUs (AMD EPYC, Intel Xeon).", "rev-vdW-DF2 relaxation of a slab in our DFT code (64 atoms): 78 s on 16 vCPUs (AMD EPYC).", "rev-vdW-DF2 single point on a slab in our DFT code, with a search for lower electronic states, 3 runs (64 to 85 atoms): 123 to 241 s each on 16 vCPUs (AMD EPYC).", "r²SCAN+rVV10 single point on a slab in our DFT code, with a search for lower electronic states, 2 runs (64 to 85 atoms): 717 to 859 s each on 16 vCPUs (AMD EPYC, Intel Xeon).", "optB88-vdW single point on a slab in our DFT code, with a search for lower electronic states, 2 runs (64 to 85 atoms): 463 to 590 s each on 16 vCPUs (Intel Xeon).", "RPBE single point on a slab in our DFT code, with a search for lower electronic states, 2 runs (64 to 85 atoms): 185 to 187 s each on 16 vCPUs (AMD EPYC, Intel Xeon).", "searches for saddles and their ends with a learned potential, and not DFT (85 atoms): 33 s on one shared H100.", "rev-vdW-DF2 force constants of an adsorbate by finite differences in our DFT code, 4 runs (85 atoms): 639 to 2,248 s each on 16 vCPUs (AMD EPYC, Intel Xeon)."]}